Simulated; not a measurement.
{"formula": "BaAg2Ge2", "space_group": "I4/mmm", "property": "surface energy and work function", "of": {"face": "(1 1 2)", "termination": "Ge, with BaAg2 at 0.65 Å beneath it as cut"}, "method": {"name": "r²SCAN on a slab", "program": "dft", "known_error": "In our r²SCAN tests, work functions were 0.2 eV too low on average and up to 0.7 (37 faces of 16 crystals), and five elements' mean surface energies within 21% of measurement; compounds' are untested."}, "notes": ["The surface stress is rough: in our test on one face of a metal, it went from 0.8 to 1.9 N/m with the mesh and the thickness.", "The cut breaks 9.7 Ag–Ge (2.72 Å), 9.7 Ba–Ag (3.54 Å), 9.7 Ba–Ge (3.51 Å) and 4.9 Ag–Ag (3.27 Å) bonds per nm², for the two new faces together.", "The slab is bare and stoichiometric. A learned potential (PET-OMat) chose its cut and starting positions, from which r²SCAN relaxed it. A reconstruction may have been missed, and no other thickness was tried."], "values": {"surface_energy_J_per_m2": 0.68, "work_function_eV": 3.65, "tensile_surface_stress_averaged_over_directions_N_per_m": 0.2, "outer_atoms_move_out_from_slab_middle_A": {"Ge": 0.04}}, "structure": {"cell": {"a": 4.63, "c": 10.726}, "sites": [["Ba", "2a", 0, 0, 0], ["Ag", "4d", 0, 0.5, 0.25], ["Ge", "4e", 0, 0, 0.3831]], "relaxed_in": "r²SCAN", "starting_structure": "a measured one from the Crystallography Open Database", "slab": {"atoms": 30, "thickness_A": 16.8, "surface_cell": {"a": 6.28, "b": 6.55, "gamma": 90.0}}}, "ground_state": {"method": "r²SCAN", "program": "dft", "energy_above_hull_meV_per_atom": 17, "magnetic_order": "none"}, "run_times": {"this_property": ["The learned potential PET-OMat, first guess at the structure, which DFT may not use (5 atoms): 9 s on 4 vCPUs (AMD EPYC).", "The learned potential PET-OMat, screening and relaxations of candidate slabs, 3 runs (at most 112 atoms): from 41 s (1 face) to 4.1 min (12 faces) on 16 vCPUs, summing to 5.7 min.", "r²SCAN relaxation in a fixed cell, 6 runs (cell with vacuum): from 53 s (20 atoms, 64 k-points, 4 steps) to 89 s (30 atoms, 32 k-points, 5 steps) on 16 vCPUs (AMD EPYC), summing to 6.4 min.", "r²SCAN single point, 9 runs: from 38 s (10 atoms, 864 k-points) to 1.8 min (40 atoms, 54 k-points, cell with vacuum) on 16 vCPUs (AMD EPYC), summing to 9.4 min.", "r²SCAN single point, 2 runs (5 atoms): 52 s (2,304 k-points) and 94 s (1,944 k-points) on 4 vCPUs (AMD EPYC).", "Together these used 5.9 vCPU-hours.", "These runs were for 6 cuts of its faces together."]}}